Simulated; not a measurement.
{"formula": "BaPtGe3", "space_group": "I4mm", "property": "relaxed structure and formation energy", "method": {"name": "r²SCAN", "program": "dft", "known_error": "On alloys and other crystals with few anions or none in our tests, it missed measured formation enthalpies by 0.05 eV per atom and volumes by 1.5% on average."}, "notes": ["A learned potential took the relaxation's first steps, and DFT finished it. No distortion of lower symmetry was looked for, except any that an order of spins or orbitals brings, so the crystal may be unstable against one.", "The values with spin–orbit coupling rest on a further run, with no atom moved. All the others leave it out.", "The hull is built from a list of measured and predicted phases of these elements, in the same method. Most of those were relaxed by a learned potential and then loosely by DFT, which in a few left the potential's cell as it was.", "In our tests the cohesive energies of 22 transition metals missed by 0.4 eV per atom on average, and a compound carries its elements' errors in proportion.", "The states at the Fermi level are averaged over about 0.1 eV.", "A label such as Ge1 counts that element's sites, in the structure's order.", "The formation energy is relative to bcc Ba, fcc Pt and diamond Ge.", "Our list of phases has no other structure of this formula, so none was compared."], "values": {"formation_energy_eV_per_atom": -0.677, "energy_above_hull_meV_per_atom": 0, "cohesive_energy_eV_per_atom": 4.55, "band_gap_eV": 0.0, "states_at_fermi_level_per_eV_per_atom": 0.31, "unenhanced_sommerfeld_coefficient_mJ_per_K2_per_mol_of_atoms": 0.72, "density_g_per_cm3": 8.44, "volume_Å3_per_atom": 21.66, "magnetic_order": "none", "formation_energy_with_spin_orbit_eV_per_atom": -0.669, "band_gap_with_spin_orbit_eV": 0.0, "states_at_fermi_level_with_spin_orbit_per_eV_per_atom": 0.3, "dimensions_of_bonding": 3, "is_polar": true, "nearest_neighbours_Å": {"Pt–Ge": 2.54, "Ba–Ge": 3.4}, "neighbours": {"Ba": "12 Ge (4 at 3.40, 4 at 3.41 and 4 at 3.48 Å) and 5 Pt (4 at 3.59 and 1 at 3.61 Å) [1 more Ge at 4.12 Å]", "Pt": "5 Ge (4 at 2.54 and 1 at 2.56 Å) and 5 Ba (4 at 3.59 and 1 at 3.61 Å)", "Ge1": "1 Pt at 2.56 Å, 4 Ge at 2.74 Å and 4 Ba at 3.40 Å", "Ge2": "2 Pt at 2.54 Å, 2 Ge at 2.74 Å and 4 Ba (2 at 3.41 and 2 at 3.48 Å) [4 more Ge at 3.24 Å]"}, "lowest_mixture_of_other_formulas": [{"formula": "Ba4Pt3Ge20", "space_group": "Pm-3n", "share_of_atoms": 0.45, "formation_energy_eV_per_atom": -0.416, "structure_is_from": "the Materials Project"}, {"formula": "BaPt2Ge2", "space_group": "C2/c", "share_of_atoms": 0.375, "formation_energy_eV_per_atom": -0.85, "structure_is_from": "OQMD"}, {"formula": "BaGe2", "space_group": "Pnma", "share_of_atoms": 0.175, "formation_energy_eV_per_atom": -0.631, "structure_is_from": "the Materials Project"}], "energy_above_that_mixture_meV_per_atom": -60}, "measured": ["Measured at 295 K: a = 4.564 Å and c = 10.234 Å (Demchyna et al., Zeitschrift für Kristallographie - New Crystal Structures 221, 109, 2006; COD 8102935). The relaxed volume is 1.6% larger. In the measured cell, the relaxed fractional coordinates put every atom within 0.01 Å of its measured place.", "Measured: volume 21.31 Å³/atom (293 K, diffraction)."], "structure": {"cell": {"a": 4.588, "c": 10.291}, "sites": [["Ba", "2a", 0, 0, 0], ["Pt", "2a", 0, 0, 0.3507], ["Ge", "2a", 0, 0, 0.5993], ["Ge", "4b", 0, 0.5, 0.2453]], "relaxed_in": "r²SCAN", "before_relaxation": {"source": "a measured one from the Crystallography Open Database", "space_group": "I4mm", "cell": {"a": 4.564, "c": 10.234}, "sites": [["Ba", "2a", 0, 0, 0], ["Pt", "2a", 0, 0, 0.3521], ["Ge", "2a", 0, 0, 0.5996], ["Ge", "4b", 0, 0.5, 0.2463]]}}, "notes_on_the_results": {"notes": ["The relaxed crystal is itself among the listed phases, one from the Materials Project, and the Materials Project or the COD lists a sample in its space group.", "No moments survive from a start with parallel spins."]}, "run_times": {"relaxation_and_ground_state": ["r²SCAN single point, 4 runs (5 atoms): from 6 s (288 k-points, light settings) to 16 s (288 k-points, spin-polarised, light settings) on 4 vCPUs, summing to 44 s.", "r²SCAN relaxation (5 atoms, 400 k-points, 5 steps): 47 s on 4 vCPUs (Intel Xeon).", "r²SCAN single point with band energies (5 atoms, 400 k-points, bands at 199 k-points): 17 s on 4 vCPUs (AMD EPYC).", "r²SCAN single point with density of states (5 atoms, 243 k-points, 1,944-point k-mesh for the density of states): 13 s on 4 vCPUs (AMD EPYC).", "r²SCAN+SOC single point with density of states (5 atoms, 243 k-points, 1,944-point k-mesh for the density of states): 35 s on 16 vCPUs (Intel Xeon).", "Together these used 17 vCPU-minutes."]}}